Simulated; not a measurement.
{"formula": "TaBe3", "space_group": "R-3m", "property": "orbital make-up of the electronic states", "method": {"name": "r²SCAN, with Löwdin's projections of the states", "program": "our DFT code", "known_error": "In our tests on 61 crystals, our DFT code and VASP agreed within 0.05 eV on a centre and 1 point on a share nine times in ten, but another choice of orbitals often changes a share by 10 to 60% of itself, and typically moves a centre by 0.1 eV, or by 0.3 for an early metal's d and 0.7 for a metal's p."}, "notes": ["Our DFT code projects the states on free atoms' orbitals, made orthogonal by Löwdin's method, and our own script averages over energy, so counts and shares are approximate.", "A shell's centre is the mean energy of the middle 80% of its filled states, over all its element's atoms, and its marks are the means around their 10% and 90% points. Its count includes its share of the bonds, so a formally empty shell has one too.", "Energies are from the Fermi level, and states are counted down to −17 eV. A shell may have gaps between its marks, so its centre is a mean and needn't be a level. Weight in a distant band can pull a mark far out, and the centre too.", "Densities of states are of both spins, and are converged to about 5%, except beside narrow peaks and in dips. Those at the Fermi level are averaged over about 0.1 eV, so beside a steep edge they take in its tail.", "These states are calculated without spin–orbit coupling, which would split Ta 5d."], "caution": "Some of these results are doubtful; see the notes after them.", "structure": {"cell": {"a": 4.546, "c": 20.87}, "sites": [["Ta", "3a", 0, 0, 0], ["Ta", "6c", 0, 0, 0.1401], ["Be", "3b", 0, 0, 0.5], ["Be", "6c", 0, 0, 0.3345], ["Be", "18h", 0.1635, 0.8365, 0.2521]], "relaxed_in": "r²SCAN", "starting_structure": "a calculated one from the Materials Project"}, "values": {"filled_shells": {"Ta 5d": {"electrons_per_atom": 3.8, "centre_eV": -1.92, "lower_mark_eV": -4.9, "upper_mark_eV": -0.5}}, "states_at_the_fermi_level_per_eV_per_atom": 0.25, "mean_states_per_eV_per_atom_in_ranges_from_the_fermi_level": {"−1.5 to 0 eV": 0.53, "−0.3 to 0 eV": 0.21, "0 to 0.3 eV": 0.23, "0 to 1.5 eV": 0.18}, "shares_at_the_fermi_level_percent": {"Ta 5d": 59, "the rest": 41}, "states_at_the_fermi_level_per_eV_per_atom_of_its_element": {"Ta 5d": 0.59}}, "ground_state": {"method": "r²SCAN", "program": "our DFT code", "energy_above_hull_meV_per_atom": 0, "magnetic_order": "none"}, "notes_on_the_results": {"notes": ["Within 1.5 eV of the Fermi level the density of states, per eV and atom and averaged over about 0.1 eV, is highest (0.87) at −0.65 eV. It stays above half of that from −1.98 to −0.48 eV. Within 1.5 eV of the Fermi level it is lowest (0.13) at +0.95 eV.", "The rest of the states lies in shells that aren't named, such as most elements' outer s, or in no orbital, as between the atoms. At the Fermi level it is so large that the named shells are a poor description. Most metals' empty p shells aren't projected on, so their neighbours' counts and shares take in part of that weight."]}, "run_times": {"this_property": ["Our DFT code, r²SCAN single point with density of states (12 atoms, 9×9×9 k-mesh, 17×17×17 k-mesh for the density of states): 14 s on 16 vCPUs (AMD EPYC)."]}}